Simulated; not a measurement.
{"formula": "KNi3(PO4)(P2O7)", "space_group": "P2_1/c", "property": "orbital make-up of the electronic states", "method": {"name": "r²SCAN+U (U = 2.4 eV on Ni), with Löwdin's projections of the states", "program": "our DFT code", "known_error": "In our tests on eleven compounds of Cr to Ni, VASP's U, which acts on other orbitals than our DFT code's, gave the d states 1 to 9 points more of the valence edge, in one made the lowest empty state another band's, and moved the d states' centre up by up to 0.4 eV and the anion's p down by up to 0.6 in the five where those were compared, while another choice of orbitals often changes a share by 10 to 60% of itself."}, "notes": ["Our DFT code projects the states on free atoms' orbitals, made orthogonal by Löwdin's method, and our own script averages over energy, so counts and shares are approximate.", "A shell's centre is the mean energy of the middle 80% of its filled states, over all its element's atoms, and its marks are the means around their 10% and 90% points. Its count includes its share of the bonds, so a formally empty shell has one too.", "What a shell has below the lowest energy that is counted, as in the 2s bands of N, O and F, is left out, so its count can be short.", "Energies are from the valence-band top, and states are counted down to −12 eV, or −17 for K 3p. A shell may have gaps between its marks, so its centre is a mean and needn't be a level. Weight in a distant band can pull a mark far out, and the centre too.", "The U lowers the filled states of the shell that it acts on and raises the empty ones, so these figures depend on its size.", "The shares of the highest filled and the lowest empty state are means over any states that are degenerate with them. Those within 0.3 eV can differ, since a flatter band nearby can outweigh that state.", "The rest of the states lies in shells that aren't named, such as most elements' outer s, or in no orbital, as between the atoms. Most metals' empty p shells aren't projected on, so their neighbours' counts and shares take in part of that weight.", "The remaining notes are on the crystal's structure and ground state.", "In our tests on oxides of divalent Mn or Ni, the gap in r²SCAN with a U was mostly too narrow, by up to 1.8 eV.", "r²SCAN+U can choose the wrong magnetic order, or give one to a crystal that really has none."], "caution": "The crystal's structure or ground state is in some doubt; see the notes after the results.", "structure": {"cell": {"a": 9.865, "b": 9.395, "c": 10.065, "beta": 119.95}, "sites": [["K", "4e", 0.0836, 0.2365, 0.0824], ["Ni", "4e", 0.2376, 0.6287, 0.8765], ["Ni", "4e", 0.4051, 0.1311, 0.8975], ["Ni", "4e", 0.4148, 0.6311, 0.2361], ["P", "4e", 0.0979, 0.5597, 0.2474], ["P", "4e", 0.2699, 0.5741, 0.5774], ["P", "4e", 0.3969, 0.1623, 0.5687], ["O", "4e", 0.0438, 0.5242, 0.8613], ["O", "4e", 0.0857, 0.7194, 0.2335], ["O", "4e", 0.1262, 0.52, 0.4188], ["O", "4e", 0.2407, 0.5212, 0.7009], ["O", "4e", 0.2483, 0.5085, 0.25], ["O", "4e", 0.2664, 0.2286, 0.4234], ["O", "4e", 0.2706, 0.7364, 0.5635], ["O", "4e", 0.3914, 0.5003, 0.0654], ["O", "4e", 0.4025, 0.2247, 0.715], ["O", "4e", 0.4177, 0.5036, 0.5845], ["O", "4e", 0.4475, 0.7295, 0.916]], "relaxed_in": "r²SCAN+U (U = 2.4 eV on Ni)", "starting_structure": "a measured one from the Crystallography Open Database"}, "values": {"filled_shells": {"K 3p": {"electrons_per_atom": 6.0, "centre_eV": -11.05, "lower_mark_eV": -11.1, "upper_mark_eV": -11.0}, "Ni 3d": {"electrons_per_atom": 8.2, "centre_eV": -2.45, "lower_mark_eV": -5.2, "upper_mark_eV": -0.8}, "P 3p": {"electrons_per_atom": 1.1, "centre_eV": -5.54, "lower_mark_eV": -8.3, "upper_mark_eV": -2.2}, "O 2p": {"electrons_per_atom": 5.1, "centre_eV": -3.33, "lower_mark_eV": -6.9, "upper_mark_eV": -0.7}}, "shares_within_0.3_eV_of_the_valence_band_top_percent": {"O 2p": 75, "Ni 3d": 23, "the rest": 2}, "shares_within_0.3_eV_of_the_conduction_band_bottom_percent": {"Ni 3d": 86, "O 2p": 9, "P 3p": 1, "the rest": 4}, "shares_of_the_highest_filled_state_percent": {"O 2p": 77, "Ni 3d": 22, "the rest": 1}, "shares_of_the_lowest_empty_state_percent": {"Ni 3d": 85, "O 2p": 9, "P 3p": 2, "the rest": 4}}, "ground_state": {"method": "r²SCAN+U", "program": "our DFT code", "energy_above_hull_meV_per_atom": 0, "magnetic_order": "antiferromagnetic", "kind_of_order_is_decided_in_this_method": false}, "notes_on_the_results": {"notes": ["The highest energy at which K 3p holds most of the states is −10.96 eV, and the next band begins 0.75 eV above that.", "The remaining notes are on the crystal's structure and ground state.", "The magnetic order is undecided, since the lowest states are too close to rank with confidence.", "The gap depends on the order: in r²SCAN+U and on the same k-points, another state, with a net moment of 2.0 μB per formula unit, has a gap that is 0.15 eV narrower."]}, "run_times": {"this_property": ["Our DFT code, r²SCAN+U single point with density of states (72 atoms, 3×3×3 k-mesh, 294-point k-mesh for the density of states, spin-polarised): 27 min on 16 vCPUs (AMD EPYC)."]}}